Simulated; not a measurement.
{"formula": "C10H10Br4MnN2", "space_group": "C2/c", "property": "magnetic ground state among collinear orders", "method": {"name": "r²SCAN+rVV10", "program": "dft", "known_error": "On insulators without a U in our tests, it told rightly whether a magnet has a net moment or is an antiferromagnet in 124 of 135, missed measured ordered moments by 0.4 μB on average, and gave an order to 9 of 22 that really have none. Its competing phases and elements may have used one too. Put on one zero, their energies agreed within 0.13 meV per atom in nine of ten, but about one magnetic run in fifty ended in another state."}, "notes": ["The moments are spins alone, and a site's is that within a sphere whose radius is about 0.4 of its atom's shortest bond.", "Without a U, the gap in r²SCAN+rVV10 of a compound with moments on an open d shell can be several times too narrow."], "caution": "Some of these results are doubtful; see the notes after them.", "structure": {"cell": {"a": 15.831, "b": 13.103, "c": 7.006, "beta": 114.24}, "sites": [["N", "8f", 0.2242, 0.0831, 0.1352], ["H", "8f", 0.0481, 0.2415, 0.905], ["H", "8f", 0.0738, 0.0832, 0.3197], ["H", "8f", 0.2096, 0.2367, 0.1784], ["H", "8f", 0.2089, 0.4147, 0.7512], ["H", "8f", 0.2348, 0.0717, 0.5927], ["Mn", "4e", 0, 0.417, 0.25], ["C", "8f", 0.0472, 0.0798, 0.8332], ["C", "8f", 0.0861, 0.1705, 0.9368], ["C", "8f", 0.1, 0.0098, 0.3909], ["C", "8f", 0.1754, 0.17, 0.0894], ["C", "8f", 0.1892, 0.0061, 0.5421], ["Br", "8f", 0.1036, 0.4363, 0.0236], ["Br", "8f", 0.114, 0.2777, 0.4915]], "relaxed_in": "r²SCAN+rVV10", "starting_structure": "a measured one from the Crystallography Open Database"}, "values": {"magnetic_order": "antiferromagnetic", "kind_of_order_is_decided_in_this_method": false, "net_moment_μB_per_formula_unit": 0.0, "site_moments_μB": {"Mn": [4.48, -4.48]}, "list_of_orders": [{"order": "the ground state's order (spins opposed in all of the Mn–Mn pairs at 4.12 Å and all at 8.45 Å)", "energy_meV_per_magnetic_atom": -0.7}, {"order": "spins opposed in all of the Mn–Mn pairs at 4.12 Å and half at 8.45 Å", "energy_meV_per_magnetic_atom": -0.7}, {"order": "spins opposed in all of the Mn–Mn pairs at 4.12 Å and none at 8.45 Å", "energy_meV_per_magnetic_atom": -0.6}, {"order": "spins opposed in half of the Mn–Mn pairs at 4.12 Å and all at 8.45 Å", "energy_meV_per_magnetic_atom": -0.6}, {"order": "parallel spins", "energy_meV_per_magnetic_atom": 0}]}, "ground_state": {"method": "r²SCAN+rVV10", "program": "dft", "energy_above_hull_meV_per_atom": 178}, "notes_on_the_results": {"notes": ["By their coarse meshes of k-points, the list's energies can be several meV off.", "The lowest orders that were compared lie within 1 meV per magnetic atom of each other, so in this method the crystal would order only below about 10 K, if at all, unless other pairs of spins couple more strongly.", "The magnetic order is undecided, since the lowest states are too close to rank with confidence. One of them has a net moment of 5.0 μB per formula unit, and the values are for another. Spins are opposed in all of the Mn–Mn pairs at 4.12 Å. The spins form alternating (001) layers, 3.2 Å apart.", "This is the lowest state found from nine collinear starts. The list's distances and energies, per Mn, are from rougher runs with fewer k-points, on the structure relaxed from parallel spins. With the two compared states relaxed and with the full k-points, this state lies 0.8 meV per Mn below parallel spins. The gap depends on the order: in r²SCAN+rVV10 and on the same k-points, another state, with a net moment of 5.0 μB per formula unit, has a gap that is 0.08 eV narrower. The list leaves out further states, from −0.5 up."]}}